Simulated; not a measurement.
{"formula": "LaCu2Ga3", "space_group": "P6/mmm", "property": "relaxed structure and formation energy", "method": {"name": "r²SCAN", "program": "dft", "known_error": "On alloys and other crystals with few anions or none in our tests, it missed measured formation enthalpies by 0.05 eV per atom and volumes by 1.5% on average. Its competing phases and elements may have used any of our builds. Put on one zero, their energies agreed within 0.13 meV per atom in nine of ten, but about one magnetic run in fifty ended in another state."}, "notes": ["A learned potential took the relaxation's first steps, and DFT finished it. No distortion of lower symmetry was looked for, except any that an order of spins or orbitals brings, so the crystal may be unstable against one.", "The hull is built from a list of measured and predicted phases of these elements, in the same method. Most of those were relaxed by a learned potential and then loosely by DFT, which in a few left the potential's cell as it was.", "In our tests the cohesive energies of 22 transition metals missed by 0.4 eV per atom on average, and a compound carries its elements' errors in proportion.", "The states at the Fermi level are averaged over about 0.1 eV.", "The formation energy is relative to double hcp La, fcc Cu and α-Ga.", "Our list of phases has no other structure of this formula, so none was compared."], "values": {"formation_energy_eV_per_atom": -0.466, "energy_above_hull_meV_per_atom": 46, "cohesive_energy_eV_per_atom": 3.84, "band_gap_eV": 0.0, "states_at_fermi_level_per_eV_per_atom": 0.29, "unenhanced_sommerfeld_coefficient_mJ_per_K2_per_mol_of_atoms": 0.68, "density_g_per_cm3": 7.61, "volume_Å3_per_atom": 17.28, "magnetic_order": "none", "dimensions_of_bonding": 3, "is_polar": false, "nearest_neighbours_Å": {"Cu–Ga": 2.57, "La–Cu": 3.12}, "neighbours": {"La": "6 Cu at 3.12 Å and 12 Ga at 3.39 Å", "Cu": "6 Ga at 2.57 Å, 3 La at 3.12 Å and 3 Cu at 3.12 Å", "Ga": "4 Cu at 2.57 Å, 4 Ga at 2.70 Å and 4 La at 3.39 Å [icosahedron]"}, "lowest_mixture_of_other_formulas": [{"formula": "LaCuGa3", "space_group": "I4mm", "share_of_atoms": 0.595, "formation_energy_eV_per_atom": -0.608}, {"formula": "LaCu9Ga4", "space_group": "I4/mcm", "share_of_atoms": 0.333, "formation_energy_eV_per_atom": -0.272, "structure_is_by_analogy": true}, {"formula": "LaGa2", "space_group": "P6/mmm", "share_of_atoms": 0.071, "formation_energy_eV_per_atom": -0.819, "structure_is_from": "the Materials Project"}], "energy_above_that_mixture_meV_per_atom": 46}, "structure": {"cell": {"a": 5.407, "c": 4.095}, "sites": [["La", "1a", 0, 0, 0], ["Cu", "2c", "1/3", "2/3", 0], ["Ga", "3g", 0.5, 0, 0.5]], "relaxed_in": "r²SCAN", "before_relaxation": {"source": "a calculated one from the Open Quantum Materials Database", "space_group": "P6/mmm", "cell": {"a": 5.459, "c": 4.135}, "sites": [["La", "1a", 0, 0, 0], ["Cu", "2c", "1/3", "2/3", 0], ["Ga", "3g", 0.5, 0, 0.5]]}}, "notes_on_the_results": {"notes": ["The relaxed crystal is itself among the listed phases, one from OQMD.", "No lower state came from starting with parallel or opposed spins.", "Its electrons could fill whole bands, but these overlap the next by at least 1.56 eV."]}, "run_times": {"relaxation_and_ground_state": ["The learned potential PET-MAD, first guess at the structure, which DFT may not use (6 atoms): 14 s on 4 vCPUs (AMD EPYC).", "r²SCAN single point, 10 runs: from 6 s (6 atoms, 441 k-points, light settings) to 17 s (12 atoms, 245 k-points, spin-polarised, light settings) on 4 vCPUs (AMD EPYC), summing to 94 s.", "r²SCAN single point, 2 runs (12 atoms, spin-polarised, light settings): 12 s (240 k-points) and 12 s (216 k-points) on 16 vCPUs (AMD EPYC).", "r²SCAN relaxation, 2 runs (6 atoms): 11 s (441 k-points, 5 steps) and 18 s (972 k-points, 4 steps) on 4 vCPUs (AMD EPYC).", "r²SCAN single point with band energies (6 atoms, 640 k-points, bands at 171 k-points): 12 s on 4 vCPUs (AMD EPYC).", "Together these used 16 vCPU-minutes."]}}